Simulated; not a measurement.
{"step": "Mo(CO)2* → Mo(CO)* + CO*", "face": "tetragonal MoSi₂(110)", "about": "Part of a network of reactions for the thermal atomic layer deposition of MoSi2 on itself. The slab was cut from the crystal at rev-vdW-DF2's lattice (a = 3.215, c = 7.867 Å), and is 6.8 Å thick, with its lowest 50% of atoms held and Mo and Si outermost. In rev-vdW-DF2 its surface energy is 8% above that of the lowest face that was tried, (112), at chemical potentials midway between those of the film's equilibria with its two neighbouring solids. In rev-vdW-DF2's tests of this slab with Cl, CO and an adatom, a finer k-mesh than the energies' moved an energy of adsorption by up to 0.005 eV (0.2%), a wider cell (where the site was the same) by 0.007 eV (0.3%), and more held layers by 0.04 eV (2.1%), where the percentages are of those energies' mean size. The film is taken to be this form of the crystal, though it may grow in another, or be amorphous.", "method": "Plane-wave PAW DFT in our DFT code. rev-vdW-DF2 made the structures and vibrations, from starts that learned potentials proposed, and r²SCAN+rVV10, optB88-vdW and RPBE are single points on those structures. optB88-vdW is close kin to rev-vdW-DF2, so their agreement shows little, and RPBE has no dispersion, so it binds large fragments too weakly. A star marks what is adsorbed. Each fragment is alone in its cell on a clean face, where a film that grows is crowded and rough. Energies are electronic, with no zero-point energy unless they say so. The slab is Mo28Si56, with its lowest 42 atoms held, in a cell of 1.25 nm² by 22.5 Å, with a dipole correction. Its k-mesh is 2×2 shifted for structures and 3×3 for energies, which are extrapolated from a Gaussian smearing of 0.2 eV. Each energy had a search for lower electronic states. rev-vdW-DF2's also tested for a magnet, and the other methods have spin only where it found one. Wavenumbers are with the slab held still, so by the reduced mass the stretch of a bond to one of its atoms is too low, by up to about half where that atom is much the lighter. Reactants and products are each at their lowest found, and apart, from runs that aren't among those timed here. Atoms count as bonded within 1.22 times the sum of their covalent radii plus 0.1 Å, and hollows of different stacking aren't told apart.", "search": "The learned potential PET-MAD began 18 scans and 40 guesses with the bonds half made, and refined the lowest, which it also tried at 24 other places. Another learned potential climbed from 32 copies of the lowest tops. DFT tried 4 of the lowest paths, and a lower one may exist. Moves between sites and conformers are taken to be faster than the step. One calculator jumped between all these structures, which is the likely cause of any warning on its trajectory's energy.", "known_errors": ["Against 15 barriers of small molecules on Ru, Rh, Ir and NiAl, derived from measurements (three are those of functionals that match molecular beams, one of them RPBE), the mean absolute error was 0.41 eV (46% of the mean size) in rev-vdW-DF2, 0.50 (55%) in r²SCAN+rVV10, 0.35 (39%) in optB88-vdW and 0.16 (18%) in RPBE. On average rev-vdW-DF2 put the 7 from the gas 0.56 eV (77%) too low, the 5 splittings on the surface 0.29 eV (31%) too low and the 3 recombinations 0.28 eV (22%) too high. In rev-vdW-DF2, 29 differences between them of over 0.2 eV (0.87 on average) were 58% off, and 86% had the right sign. So rev-vdW-DF2 missed our pass mark (0.2 eV and 25%, with differences under 50% off and 85% right in sign). RPBE met it. Trends between faces are barely tested. No measured case had a halogen, a precursor or a large ligand, or was on Mo or a silicide.", "In all 26 whole reactions that were checked against tabulated enthalpies (of metal halides, carbonyls and RuO₄), all four methods put the way from the gaseous precursor to the film too far uphill, by a mean 1.6 to 1.9 eV a molecule (47% to 57% of the mean size). Their spread doesn't show this error, and how it's shared among the steps is unknown.", "A random 162 steps were searched again on PET-MAD alone, about three times as hard and from another seed. In rev-vdW-DF2 its top was over 0.1 eV lower (about 14% of a typical barrier) in 24, and that much higher in 11. Only 10 of the lower ones were converged saddles that lead to the products, and those were at most 0.5 eV lower.", "As a test of the program alone, VASP made r²SCAN+rVV10 single points on the same structures for 1099 steps of smaller fragments without spin. Its barriers differed from our DFT code's by a mean 0.004 eV (0.6% of their mean size), and by at most 0.03."], "outcome": "The top is a saddle that was converged on DFT's forces, with a negative curvature along its mode. DFT relaxations from its two sides gave the structures before and after it. Those could stop at 0.05 eV/Å, so either may be a shelf and no true minimum.", "top_above_the_reactants_eV": {"rev-vdW-DF2": 0.74, "r²SCAN+rVV10": 0.77, "optB88-vdW": 0.63, "RPBE": 0.58, "range": "0.19 eV, 28% of their mean size (0.14 eV without RPBE)"}, "reaction_energy_eV": {"rev-vdW-DF2": 0.47, "r²SCAN+rVV10": 0.55, "optB88-vdW": 0.37, "RPBE": 0.43, "range": "0.18 eV, 40% of their mean size (0.18 eV without RPBE)", "signs": "agree"}, "rates": {"about": "By transition-state theory, at kT/h over the highest in free energy of the top and the two sides, with no tunnelling, diffusion or count of equivalent paths. Where two fragments meet, a constant is per site, and is to be multiplied by both coverages. The adsorbate's atoms vibrate harmonically on a rigid slab, with imaginary modes and those under 50 cm⁻¹ raised to that, which understates the entropy of what is loosely bound.", "°C": [200, 300, 400], "forward": {"rev-vdW-DF2_zero_point_change_to_the_top_eV": -0.01, "rev-vdW-DF2_prefactor_over_the_top_at_300_°C_per_s": "9.5e+12", "log10_rate_constant_per_s": {"rev-vdW-DF2": [5.1, 6.5, 7.5], "r²SCAN+rVV10": [4.8, 6.2, 7.3], "optB88-vdW": [6.3, 7.5, 8.3], "RPBE": [6.8, 7.9, 8.7], "range": [2.0, 1.7, 1.4], "range_without_RPBE": [1.5, 1.3, 1.0]}}, "backward": {"rev-vdW-DF2_zero_point_change_to_the_top_eV": 0.0, "rev-vdW-DF2_prefactor_over_the_top_at_300_°C_per_s": "3.7e+12", "log10_rate_constant_per_s": {"rev-vdW-DF2": [9.7, 10.2, 10.6], "r²SCAN+rVV10": [10.2, 10.6, 10.9], "optB88-vdW": [9.9, 10.3, 10.7], "RPBE": [11.0, 11.3, 11.5], "range": [1.3, 1.1, 0.9], "range_without_RPBE": [0.5, 0.4, 0.3]}}}, "in_rev-vdW-DF2": {"apart": {"Mo(CO)2*": "Mo to 2 Mo and 2 Si; C to 1 Mo (×2)", "Mo(CO)*": "Mo to 2 Mo and 2 Si; C to 1 Mo", "CO*": "C to 1 Mo"}, "along_the_path": {"before": {"eV_against_the_top_on_the_structures_mesh": -0.01, "parting_Mo1–O5_Å": 2.47, "bonded": "Mo to 2 Mo and 2 Si; C to 1 Mo"}, "top": {"eV_against_the_top_on_the_structures_mesh": 0.0, "parting_Mo1–O5_Å": 2.85, "bonded": "Mo to 2 Mo and 2 Si; C to 1 Mo"}, "after": {"eV_against_the_top_on_the_structures_mesh": -0.09, "parting_Mo1–O5_Å": 4.33, "bonded": "Mo to 2 Mo and 2 Si; C to 1 Mo"}}, "at_the_top": {"bonds_to_the_slab_Å": {"Mo1–Si(s)": [2.37, 2.39], "Mo1–Mo(s)": [2.46, 3.43], "C4–Mo(s)": [2.0]}, "own_bonds_Å": {"Mo1–C2": 2.02, "C2–O3": 1.17, "C4–O5": 1.18}, "bader_charge_e": -0.56, "bader_charges_e": {"Mo1": 0.36, "C2": 0.69, "O3": -1.11, "C4": 0.67, "O5": -1.16}, "work_function_eV": {"clean": 4.45, "with_it": 4.81}, "d_band_centre_of_the_bonded_atoms_when_clean_eV": -0.11, "largest_move_of_a_slab_atom_Å": 0.53, "wavenumbers_cm-1": "43i 43 77 84 122 161 217 368 376 380 410 445 448 1790 1886", "structure_Å": "Mo1 0.00 0.00 1.80; C2 -1.67 -0.63 2.74; O3 -2.63 -0.98 3.32; C4 -0.45 3.09 1.84; O5 -0.25 2.62 2.90; Si(s) 0.33 1.36 -0.12; Si(s) 1.26 -1.54 0.48; Mo(s) 2.80 0.68 -0.07; Mo(s) -1.43 -0.84 -0.03; Mo(s) -0.62 3.68 -0.06"}}, "run_times": ["a search for a fragment's poses with the learned potential PET-MAD (89 atoms): 757 s on 16 vCPUs (AMD EPYC).", "a search for a step's saddles with the learned potential PET-MAD (89 atoms): 1,322 s on 16 vCPUs (Intel Xeon).", "rev-vdW-DF2 search for a saddle and its ends in our DFT code, with the learned potential PET-MAD choosing the steps, 2 runs (89 atoms): 246 to 905 s each on 16 vCPUs (AMD EPYC).", "rev-vdW-DF2 relaxation of a slab in our DFT code (84 atoms): 23 s on 16 vCPUs (AMD EPYC).", "rev-vdW-DF2 single point on a slab in our DFT code, with a search for lower electronic states, 3 runs (84 to 89 atoms): 35 to 324 s each on 16 vCPUs (AMD EPYC, Intel Xeon).", "r²SCAN+rVV10 single point on a slab in our DFT code, with a search for lower electronic states, 2 runs (84 to 89 atoms): 185 to 251 s each on 16 vCPUs (Intel Xeon).", "optB88-vdW single point on a slab in our DFT code, with a search for lower electronic states, 2 runs (84 to 89 atoms): 32 to 63 s each on 16 vCPUs (AMD EPYC, Intel Xeon).", "RPBE single point on a slab in our DFT code, with a search for lower electronic states, 2 runs (84 to 89 atoms): 53 to 101 s each on 16 vCPUs (AMD EPYC, Intel Xeon).", "searches for saddles and their ends with a learned potential, and not DFT (89 atoms): 46 s on one shared H100.", "rev-vdW-DF2 force constants of an adsorbate by finite differences in our DFT code (89 atoms): 434 s on 16 vCPUs (Intel Xeon)."]}